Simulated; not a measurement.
{"formula": "CdZn3Se4", "space_group": "Amm2", "property": "surface energy and band edges", "of": {"face": "(0 1 0)", "terminations": ["CdZnSe2, with Se at 1.94 Å beneath it as cut", "Se, with 2 Zn at 0.10 Å beneath it as cut"]}, "method": {"name": "r²SCAN+rVV10 on a slab, with HSE06 for the band edges that are marked so", "program": "dft", "known_error": "In our tests on ten faces, ionisation energies were on average 0.4 eV off in HSE06 and 0.8 in r²SCAN, and up to 1.1 and 1.7 too low (MgO), and seven faces' affinities 0.3 and 0.4 eV off on average, and up to 0.9 and 1.2; the surface energy is untested."}, "notes": ["The cut breaks 6.4 Zn–Se (2.43 to 2.48 Å) and 2.1 Cd–Se (2.60 Å) bonds per nm², for the two new faces together.", "The slab's two sides differ, so its energy and stress are their means, and any pair of numbers is in the order of the terminations.", "The slab is bare and stoichiometric. A learned potential (PET-OMat) chose its cut and starting positions, from which r²SCAN+rVV10 relaxed it, with its middle held. A reconstruction may have been missed.", "The remaining notes are on the crystal's structure and ground state.", "The gap in r²SCAN+rVV10 is typically 20 to 30% too narrow, by our tests."], "caution": "The crystal's structure or ground state is in some doubt; see the notes after the results.", "values": {"mean_surface_energy_J_per_m2": 0.51, "ionisation_energy_eV": [5.82, 5.9], "electron_affinity_eV": [4.36, 4.44], "ionisation_energy_hse06_eV": [6.13, 6.21], "electron_affinity_hse06_eV": [4.09, 4.18], "mean_tensile_surface_stress_averaged_over_directions_N_per_m": 0.4, "outer_atoms_move_out_from_slab_middle_A": [{"Cd": -0.39, "Zn": -0.59, "Se": {"least": 0.0, "greatest": 0.29}}, {"Se": 0.18}]}, "structure": {"cell": {"a": 4.057, "b": 8.147, "c": 11.548}, "sites": [["Cd", "2a", 0, 0, 0], ["Zn", "2a", 0, 0, 0.4969], ["Zn", "4e", 0.5, 0.2486, 0.2477], ["Se", "2b", 0.5, 0, 0.3722], ["Se", "2b", 0.5, 0, 0.8606], ["Se", "4d", 0, 0.2381, 0.6284]], "relaxed_in": "r²SCAN+rVV10", "starting_structure": "a calculated one from the Materials Project", "slab": {"atoms": 40, "thickness_A": 20.4, "surface_cell": {"a": 4.06, "b": 11.55, "gamma": 90.0}}}, "ground_state": {"method": "r²SCAN+rVV10", "program": "dft", "energy_above_hull_meV_per_atom": 19, "magnetic_order": "none"}, "notes_on_the_results": {"notes": ["The remaining notes are on the crystal's structure and ground state.", "Another structure of this formula, one from the Materials Project in space group P-43m, lies 6 meV per atom below the crystal."]}, "run_times": {"this_property": ["The learned potential PET-OMat, first guess at the structure, which DFT may not use (8 atoms): 10 s on 4 vCPUs (Intel Xeon).", "The learned potential PET-OMat, screening and relaxations of candidate slabs, 3 runs (at most 128 atoms): from 39 s (1 face) to 3.2 min (13 faces) on 16 vCPUs, summing to 5.1 min.", "r²SCAN+rVV10 single point, 12 runs (cell with vacuum): from 22 s (48 atoms, 9 k-points) to 42 s (64 atoms, 9 k-points) on 16 vCPUs (AMD EPYC), summing to 5.8 min.", "r²SCAN+rVV10 single point, 7 runs: from 8 s (8 atoms, 60 k-points) to 49 s (24 atoms, 10 k-points, cell with vacuum) on 4 vCPUs (AMD EPYC), summing to 3.3 min.", "r²SCAN+rVV10 relaxation in a fixed cell, 8 runs (cell with vacuum): from 20 s (24 atoms, 8 k-points, 4 steps) to 60 s (64 atoms, 4 k-points, 5 steps) on 16 vCPUs (AMD EPYC), summing to 5.4 min.", "r²SCAN+rVV10 single point with band energies, 4 runs (cell with vacuum): from 51 s (40 atoms, 9 k-points, bands at 13 k-points) to 80 s (64 atoms, 9 k-points, bands at 16 k-points) on 16 vCPUs (AMD EPYC), summing to 4.5 min.", "r²SCAN+rVV10 single point with band energies, 2 runs (8 atoms, bands at 1 k-point): 9 s (45 k-points) and 15 s (105 k-points) on 4 vCPUs (AMD EPYC).", "HSE06 single point with band energies (8 atoms, 105 k-points, bands at 1 k-point): 36 s on 16 vCPUs (AMD EPYC).", "HSE06 single point, 4 runs (cell with vacuum): from 4.5 min (24 atoms, 4 k-points) to 75 min (48 atoms, 4 k-points) on 16 vCPUs, summing to 2.4 h.", "Together these used 44 vCPU-hours.", "These runs were for 4 cuts of its faces together."]}}